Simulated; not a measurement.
{"formula": "Au5SnSi", "space_group": "P4/mmm", "property": "electric field gradients and quadrupole couplings", "method": {"name": "r²SCAN", "program": "dft", "known_error": "These runs use's own PAW data, which differ from the ground state's."}, "notes": ["The gradients are for atoms at rest. Vzz is the tensor's principal value of largest size. A coupling is the size of eQVzz/h, for the isotope's tabulated quadrupole moment Q (Stone, IAEA, INDC(NDS)-0833, 2021). A site's number counts its element's sites in the structure's order.", "Spin–orbit coupling is left out, which can move the gradients at and beside Au and Sn. In our tests it moved some heavy elements' by next to nothing, and Bi's in Bi₂Se₃ by over half."], "caution": "Some of these results are doubtful; see the notes after them.", "values": {"sites": {"Au1": {"Vzz_1e21_V_per_m2": -1.73, "asymmetry": 0.0, "Vzz_axis": "along c", "isotope": "197Au", "quadrupole_coupling_size_MHz": 22.9, "highest_NQR_line_MHz": 11.4}, "Au2": {"Vzz_1e21_V_per_m2": 3.55, "asymmetry": 0.17, "Vzz_axis": "at right angles to c", "isotope": "197Au", "quadrupole_coupling_size_MHz": 46.9, "highest_NQR_line_MHz": 23.6}, "Sn": {"Vzz_1e21_V_per_m2": -3.2, "asymmetry": 0.0}, "Si": {"Vzz_1e21_V_per_m2": 2.49, "asymmetry": 0.0}}}, "structure": {"cell": {"a": 4.296, "c": 7.026}, "sites": [["Au", "1a", 0, 0, 0], ["Au", "4i", 0, 0.5, 0.2969], ["Sn", "1c", 0.5, 0.5, 0], ["Si", "1b", 0, 0, 0.5]], "relaxed_in": "r²SCAN", "starting_structure": "a calculated one from the Alexandria database"}, "ground_state": {"method": "r²SCAN", "program": "dft", "energy_above_hull_meV_per_atom": 71, "magnetic_order": "none"}, "notes_on_the_results": {"notes": ["At Au1, a coarser mesh of k-points changes the gradient by 13%.", "By Löwdin's projections in the DFT code, Au1's d orbitals hold 9.73 electrons, and dxy + dx²−y² − (dxz + dyz)/2 − dz² is −0.01, with z along the axis of Vzz; Au2's d orbitals hold 9.67 electrons, and dxy + dx²−y² − (dxz + dyz)/2 − dz² is −0.10, with z along the axis of Vzz. These counts move charge from anions to cations, so they compare only between sites with like neighbours, and to about 0.03 electron. A positive imbalance makes Vzz more positive, but uneven p orbitals, which aren't counted, often outweigh it.", "The gradient at Au1 and Au2 is less sure than the known error says. Those of linear gold(I) were 11 to 38% too small, and those of square-planar gold(III) up to 1.9 mm/s off, most of all where the measured one is near zero.", "At Sn and Si, a coarser mesh of k-points may change the gradient by up to a quarter, or by 0.04 × 10²¹ V/m² where it is small."]}, "run_times": {"this_property": ["r²SCAN single point with electric field gradients (7 atoms, 3,072 k-points): 90 s on 4 vCPUs (Intel Xeon).", "r²SCAN single point with electric field gradients on a coarser k-mesh as a check (7 atoms, 1,440 k-points): 30 s on 4 vCPUs (Intel Xeon).", "r²SCAN single point (7 atoms, 640 k-points): 18 s on 4 vCPUs (AMD EPYC).", "Together these used 9.2 vCPU-minutes."]}}